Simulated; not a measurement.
{"formula": "NiRhSi", "space_group": "P4/nmm", "property": "Bader charges", "method": {"name": "r²SCAN, with Bader's analysis of the density", "program": "our DFT code", "known_error": "In our tests on over 100 crystals, our DFT code's and VASP's mean charges of an element differed by 0.01 e in the median, and by about 0.3 e at most, in perchlorates, where our DFT code's match a calculation with all the electrons."}, "notes": ["A Bader charge is not an oxidation state: in a salt it's usually smaller, and in an alloy it also counts how the atoms share the space.", "Our own script averages the atoms' charges, and gives any maximum of the density on a bond between two like atoms of a non-metal or metalloid to those atoms.", "Electrons between the atoms, as in an electride, count as an atom's unless the density has a maximum there."], "caution": "The crystal's structure or ground state is in some doubt; see the notes after the results.", "values": {"mean_charges_e": {"Ni": -0.24, "Rh": -0.5, "Si": 0.75}, "mean_basin_volumes_Å3": {"Ni": 10.5, "Rh": 15.8, "Si": 9.8}}, "structure": {"origin_choice": 2, "cell": {"a": 3.46, "c": 6.046}, "sites": [["Ni", "2a", 0.75, 0.25, 0], ["Rh", "2c", 0.25, 0.25, 0.3571], ["Si", "2c", 0.25, 0.25, 0.7457]], "relaxed_in": "r²SCAN", "starting_structure": "a calculated one, made by putting other elements into a structure from the Materials Project or the Crystallography Open Database and relaxing it with the learned potential PET-OMat"}, "ground_state": {"method": "r²SCAN", "program": "our DFT code", "energy_above_hull_meV_per_atom": 37, "magnetic_order": "none"}, "notes_on_the_results": {"notes": ["The remaining notes are on the crystal's structure and ground state.", "The crystal lies 37 meV per atom above another structure of this formula, one built by analogy with a form of ScNiSi, in space group Pnma."]}, "run_times": {"this_property": ["Our DFT code, r²SCAN single point with Bader charges (6 atoms, 1,152 k-points): 25 s on 4 vCPUs (AMD EPYC)."]}}